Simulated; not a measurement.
{"film": "amorphous Ga–Zn oxide (Ga:Zn = 5:1)", "defect": "one N in place of an O", "series": "N atoms in place of O in amorphous Ga–Zn oxide (Ga:Zn = 5:1), from site to site", "method": "Plane-wave PAW DFT in our DFT code, at the one k-point (¼, ¼, ¼) and at the film's own fixed lattice. r²SCAN found the structures, with the middle of a smooth cutoff at 330 eV in the searches and then at 540 eV. HSE06, DD-PBE0 and HISS are single points at those structures, at 510 eV. DD-PBE0 has 1/ε∞ = 0.309 of exact exchange, by the film's calculated ε∞, and HISS is a double range-separated hybrid. An even number of electrons was relaxed without spin, and then tested for a lower magnetic state in r²SCAN, but not in the hybrids. \"HSE06, relaxed\" is no single point, but has each structure converged again in HSE06. At each charge DFT relaxed starting structures about the site. Where a first round of those gave a form of the wanted sort, with an even number of electrons, a learned potential proposed more. The lowest form of that sort was taken, which needn't be the lowest in the cell. Where hops were searched, it then settled, step by step, into any lower minimum that it reaches with its charge kept, either over less than 0.2 eV or, if that minimum is no hop away, by a way no higher than its lowest hop. The film wasn't annealed about it. At −1 it's the ion N³⁻ at the chosen O's site, or within 2.5 Å of it. At 0 that N has one hole, and at +1 it's bonded to a neighbouring O, wherever the two then lie. A lone N with two holes, or one that is bonded to several O, wasn't searched. A single hole counts as trapped if two atoms have at least 0.45 of its spin in r²SCAN, by Hirshfeld's moments. r²SCAN tends to spread a hole, and to distort the film too little about it. It may find none where a hybrid would, and the hybrids' single points may bind one too weakly. That, or a missed form, would make the correlation energy U too low. A formation energy has the Fermi level at the same method's conduction edge, counts N from ½N₂ and O from ½O₂ at rest, and has Kumagai and Oba's correction for a charge's images. A level (q/q′) is the Fermi level at which those charges' lowest forms tie. Unless they say otherwise, levels are counted from the same method's conduction edge in the perfect cell, with its atoms at rest, so a positive one is in the band. The valence edge is that cell's highest filled level, and a level under it means that the holes would rather be in the band. Two charges' forms may lie at different places, and what is calculated from both then includes the energy of that move. The edges are from a 2×2×2 mesh through Γ. Electrons that spread over more than a quarter of the atoms are the band's, and give no value. Atoms' charges and spins, lengths and harmonic wavenumbers are r²SCAN's, the last with all but the defect's own atoms held. A free energy adds the ideal gases, those atoms' modes and an O₂'s spin states, less the chosen O's three modes for each O of the film that those atoms include or replace, and no other change in the film's vibrations or edges. To see whether the glass itself had relaxed, each of r²SCAN's forms was undone and relaxed, which can miss a gain. A form one hop away wasn't, and may include one. It's the end of a hop that was recorded, and others may end lower. In, Ga and Zn count as bonded to O, F or N within 2.65, 2.35 and 2.5 Å, and to Cl within 0.35 more. Two anions are bonded within 2.1 Å, or 2.3 with Cl. A metal's count of O leaves out an added O₂. Its bond to O is broken or made if it passes that length by 0.15 Å on both sides. Coordinates are in Å from the middle of the defect's anions, or from the O that has most of a lone hole, as are a form's distances to the chosen site and to other forms. The film's change leaves out any atom that is added or taken out, with its bonds.", "film's_making": "The film is modelled by 8 cubic, periodic and stoichiometric cells of 174 atoms, with no surface and no hydrogen of their own. A learned potential cooled each from a melt, at 10 K/ps from 1,900 to 700 K, at no pressure. r²SCAN relaxed the cells to zero pressure, though a cube keeps a shear stress of about 1 GPa, and aged them: it put a vacancy (neutral, and +2) or a proton at each O, or a hydride beside each metal atom, relaxed, undid that and relaxed again, and kept any form that was over 0.04 eV lower with no O–O or metal–metal bond. A wider search can still find lower ones. A sputtered or ALD film isn't made so, and its structure may differ.", "known_errors": "At 30 sites of ten such defects in three compositions, r²SCAN's search was repeated with up to twice the starts and other random shakes. Of their 55 forms, 51 kept their energy within 0.05 eV. The other four differed by 0.3 to 0.5 eV (20 to 35% of r²SCAN's mean gap), two each way, so a search can miss a lower form. In cells four times as large, relaxed again in r²SCAN at the lower cutoff and with no new search, 55 formation energies moved by 0.13 eV, and 39 levels by 0.12 (root mean squares; both about 9% of that gap). Those of charged added O, of two holes and of two trapped electrons moved by up to 0.5. At the same structures, 16 r²SCAN levels differed in VASP by 0.04 eV, and 47 formation energies by 0.08 (root mean squares; 3 and 6% of that gap). From each method's conduction edge, 27 two-electron levels of added O, and of N, F or Cl in an O's place, lay on average 0.60 eV higher in r²SCAN than in the RPA with G₀W₀'s edge, and 0.42 higher in HSE06 (20 and 14% of G₀W₀'s gap). DD-PBE0's and HISS's differed from the RPA's by 2 and 4% of it (root mean squares).", "lab_check": "No energy or level of this defect in an amorphous film was compared with a measurement, so those and their trends with composition are unchecked. In crystals, the enthalpies of making Zn₃N₂, GaN and InN from their metals' oxides and N₂, with O₂ given off, were compared with measured ones, at 298 K and with r²SCAN's harmonic modes. HSE06's were 8% too low (0.39 eV for each N; a root mean square), which misses our bar of 0.2 eV, DD-PBE0's 8%, r²SCAN's 6% and HISS's 3%. HSE06's changes between metals were off by 22% of the measured changes, within our bar of 50%. In crystalline ZnO, the (0/−1) level's depth under the conduction edge was compared with a measured optical threshold. HSE06's was 45% too shallow (0.95 eV), which misses our bar of 0.3 eV, r²SCAN's 72%, DD-PBE0's 30% and HISS's 27%, though a threshold can overstate a level's depth. There HSE06 puts most of the neutral form's hole on N, as is observed. The level's change between oxides is unchecked. HSE06's gap of amorphous InGaZnO₄ is 21% under measured ones, and DD-PBE0's and HISS's are 8 to 9% over.", "cell": {"atoms": "Ga60 Zn12 O102", "side_Å": 12.89, "film's_density_g/cm³": 5.2}, "site": "cell 2, site 161 (Ga3), an O that was chosen at random, apart from its cell's others, though its defect then led to a lower form of the cell", "that_O_in_the_perfect_film": {"its_metals_(and_how_many_O_each_has)": "Ga at 1.84 Å (4 O), Ga at 1.86 Å (5 O), Ga at 2.01 Å (5 O)", "Bader_charge_e": -1.32, "electron's_potential_energy_over_the_mean_at_O_eV": 0.13, "atoms_within_3.5_Å_of_it_xyz": "O 0.00 0.00 0.00; Ga -0.05 -0.32 1.81; Ga 1.43 -0.55 -1.05; Ga -1.48 -0.70 -1.17; O -0.07 -1.36 -2.20; O -2.34 -1.29 0.38; O 2.62 0.67 -0.09; O 0.17 -2.20 1.88; O -1.44 0.61 2.54; O 1.99 -2.31 -0.55; O 1.07 2.57 -1.38; O -2.34 0.82 -1.90; O 1.29 0.43 2.93; Ga 2.28 2.48 0.14; O 2.13 0.08 -2.69; Ga 0.73 -3.41 0.31"}, "cell's_gap_eV": {"r²SCAN": 2.4, "HSE06": 3.57, "DD-PBE0": 4.88, "HISS": 4.55, "HSE06, relaxed": 3.59}, "calculated_static_permittivity_in_the_correction": 11.0, "charges": [{"charge": "+1", "starting_structures": "33", "it_is": "N bonded to an O", "bonds": ["O–N at 1.528 Å"], "its_anions": [{"atom": "O", "its_metals_(and_how_many_O_each_has)": "Ga at 1.92 Å (4 O), Ga at 1.99 Å (5 O)", "Bader_charge_e": -0.94}, {"atom": "N", "its_metals_(and_how_many_O_each_has)": "Ga at 1.95 Å (3 O), Ga at 1.98 Å (4 O), Ga at 2.18 Å (4 O)", "Bader_charge_e": -0.9}], "from_the_chosen_site_Å": 1.39, "film's_change": {"furthest_move": "Zn by 1.60 Å", "move_over_0.5_Å": "1 Zn, 8 O and 1 Ga", "bonds_broken": "6 Ga–O and 1 Zn–O", "bonds_made": "3 Ga–O and 2 Zn–O"}, "atoms_within_3.5_Å_xyz": "O 0.25 0.72 0.00; N -0.25 -0.72 0.00; Ga 1.12 -1.76 -0.98; Ga -0.46 -1.38 1.82; Ga 2.11 0.97 0.68; Ga -0.35 2.21 -1.06; O 2.44 -0.76 0.02; Ga -1.81 -1.65 -1.21; O -2.42 -0.01 -1.95; O -0.41 -2.46 -2.10; O -2.07 2.47 -0.54; O -1.88 -0.59 2.65; O 1.61 1.78 2.28; O 0.91 -0.87 3.09; O 1.80 -1.09 -2.64; O 0.04 1.92 -2.79; O -2.52 -2.38 0.37", "its_own_atoms'_wavenumbers_cm⁻¹": [778, 618, 594, 477, 377, 225], "of_which_the_images'_correction_in_r²SCAN_eV": 0.1, "to_add_for_a_free_energy_eV": {"against": "1 bar of N₂ and 0.2 bar of O₂"}}, {"charge": "0", "starting_structures": "7, of which 1 shared their charge with a band, or had no bond to hold it", "its_anions": [{"atom": "N", "its_metals_(and_how_many_O_each_has)": "Ga at 1.88 Å (3 O), Ga at 1.91 Å (4 O), Ga at 2.02 Å (4 O)", "Bader_charge_e": -1.17, "spin": 0.76}], "atoms_with_at_least_0.1_of_the_hole's_spin": [{"atom": "N", "its_metals_(and_how_many_O_each_has)": "Ga at 1.88 Å (3 O), Ga at 1.91 Å (4 O), Ga at 2.02 Å (4 O)", "Bader_charge_e": -1.17, "spin": 0.76, "is_the_defect's_own_atom": true}], "from_the_chosen_site_Å": 0.12, "film's_change": {"furthest_move": "O by 0.94 Å", "move_over_0.5_Å": "2 O", "bonds_broken": "3 Ga–O", "bonds_made": "1 Ga–O"}, "atoms_within_3.5_Å_xyz": "N 0.00 0.00 0.00; Ga -0.04 -0.27 1.86; Ga 1.47 -0.67 -1.01; Ga -1.47 -0.73 -1.18; O -0.04 -1.45 -2.17; O -2.31 -1.37 0.38; O 2.70 0.54 -0.05; O 0.06 -2.13 1.88; O 1.09 2.35 -1.34; O -1.46 0.55 2.63; O -2.37 0.74 -1.91; O 2.00 -2.47 -0.52; Ga 2.32 2.34 0.19; O 1.32 0.30 3.06; O 2.21 -0.07 -2.64"}, {"charge": "−1", "starting_structures": "25", "it_is": "a nitride ion", "its_anions": [{"atom": "N", "its_metals_(and_how_many_O_each_has)": "Ga at 1.83 Å (3 O), Ga at 1.85 Å (4 O), Ga at 1.92 Å (4 O)", "Bader_charge_e": -1.61}], "from_the_chosen_site_Å": 0.29, "film's_change": {"furthest_move": "O by 0.95 Å", "move_over_0.5_Å": "2 O", "bonds_broken": "3 Ga–O", "bonds_made": "1 Ga–O"}, "atoms_within_3.5_Å_xyz": "N 0.00 0.00 0.00; Ga -0.09 -0.44 1.77; Ga 1.40 -0.79 -0.93; Ga -1.39 -0.84 -1.03; O -0.11 -1.65 -2.14; O 2.75 0.38 -0.08; O -2.40 -1.57 0.41; O 1.14 2.30 -1.40; O -0.01 -2.33 1.90; O -1.51 0.34 2.65; Ga 2.23 2.13 0.19; O -2.43 0.52 -1.86; O 1.24 0.09 3.07; O 1.96 -2.64 -0.48; O 2.13 -0.25 -2.61", "its_own_atoms'_wavenumbers_cm⁻¹": [785, 628, 421], "highest_filled_Kohn–Sham_level,_where_it's_over_the_valence_edge_and_lies_at_the_defect,_from_the_conduction_edge_eV": {"r²SCAN": -1.05, "HSE06": -2.0, "DD-PBE0": -3.23, "HISS": -2.82, "HSE06, relaxed": -2.03}, "of_which_the_images'_correction_in_r²SCAN_eV": 0.14, "to_add_for_a_free_energy_eV": {"against": "1 bar of N₂ and 0.2 bar of O₂", "100 °C": -0.05}}], "between_the_charges'_forms_in_r²SCAN_Å": {"+1 and 0": 1.3, "+1 and −1": 1.1, "0 and −1": 0.2}, "notes": ["Adding this defect and undoing it lowered the cell by 0.31 eV in r²SCAN, so the search began again from the lower cell, in which the chosen O may have moved, and all values are counted from that."], "note_on_the_runs": "A run of rough relaxations has up to four, with the time of all and the steps of the longest.", "run_times": ["rough r²SCAN relaxations of a search, in our DFT code, 58 runs (174 atoms): 88 to 3,340 s each on 4 vCPUs (AMD EPYC, AMD EPYC 9755, Intel Xeon).", "relaxations with a learned potential, and not DFT, 4 runs (174 atoms): 5 to 8 s each on one shared H100.", "r²SCAN relaxation and single point, in our DFT code, 6 runs (174 atoms): 156 to 355 s each on 8 vCPUs (AMD EPYC, AMD EPYC 9755, Intel Xeon).", "single points in HSE06, DD-PBE0, HISS, with the search for lower states, in our DFT code, 4 runs (174 atoms): 38 to 94 s each on one H100.", "HSE06 relaxation and single point, in our DFT code, 4 runs (174 atoms): 20 to 43 s each on one H100.", "r²SCAN force constants by finite differences, in our DFT code, 3 runs (174 atoms): 258 to 357 s each on 8 vCPUs (AMD EPYC, Intel Xeon).", "the molecule N₂ in each method, with its modes, in our DFT code (2 atoms): 217 s on 8 vCPUs (AMD EPYC).", "the molecule O₂ in each method, in our DFT code (2 atoms): 44 s on one H200.", "single points in r²SCAN, HSE06, DD-PBE0, HISS, with the search for lower states, in our DFT code (174 atoms): 128 s on one H100.", "single points in HSE06, with the search for lower states, in our DFT code (174 atoms): 38 s on one H100."]}